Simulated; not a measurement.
{"formula": "Y6AsTe3S2", "space_group": "C2/m", "property": "plasma frequency and Fermi velocity", "method": {"name": "r²SCAN+rVV10", "program": "The DFT code and BoltzTraP2 26.3.1", "known_error": "In our tests on 28 metals, its plasma frequencies missed the measured ones by 13% in the median and were mostly too high, most of all in the magnets Fe and FeSn, at 1.7 and 2.6 times the measured."}, "notes": ["BoltzTraP2 interpolated the bands from 553 irreducible k-points. The sums over the Fermi surface are at 300 K, without spin–orbit coupling. The plasma frequency is Drude's, unscreened. All electrons are taken to have one mean free path λ, which isn't calculated. Correlations that make electrons heavier are left out."], "structure": {"cell": {"a": 7.105, "b": 12.31, "c": 7.363, "beta": 108.79}, "sites": [["Y", "4i", 0.2688, 0, 0.7925], ["Y", "8j", 0.2385, 0.169, 0.2088], ["As", "2a", 0, 0, 0], ["Te", "2d", 0, 0.5, 0.5], ["Te", "4h", 0, 0.1652, 0.5], ["S", "4g", 0, 0.3331, 0]], "relaxed_in": "r²SCAN+rVV10", "starting_structure": "a calculated one from the Alexandria database"}, "values": {"plasma_frequency_eV": 2.96, "rms_fermi_velocity_1e5_m_per_s": 5.2, "resistivity_times_mean_free_path_1e-16_ohm_m2": 30.6, "lowest_plasma_frequency_eV": 1.87, "highest_plasma_frequency_eV": 3.44, "resistivity_times_mean_free_path_along_best_axis_1e-16_ohm_m2": 23.4, "resistivity_times_mean_free_path_along_worst_axis_1e-16_ohm_m2": 66.0}, "ground_state": {"method": "r²SCAN+rVV10", "program": "dft", "energy_above_hull_meV_per_atom": 31, "magnetic_order": "none"}, "notes_on_the_results": {"notes": ["The plasma frequency is 3.44 eV along b, 3.30 at 4° from a and 1.87 at 4° from the normal to the ab plane, with a root mean square of 2.96. On their own k-mesh, these sums have 0.31 states per eV and atom at the Fermi level.", "The resistivity times λ is 23.4 × 10⁻¹⁶ Ω m² along b, 25.0 at 2° from a and 66.0 at 2° from the normal to the ab plane, with a harmonic mean of 30.6."]}, "run_times": {"this_property": ["r²SCAN+rVV10 single point with band energies, 5 runs (12 atoms, 160 k-points): from 10 s (bands at 88 k-points) to 32 s (bands at 553 k-points) on 16 vCPUs (AMD EPYC), summing to 1.8 min.", "BoltzTraP2, band interpolation and Boltzmann transport, 3 runs (12 atoms, 5 bands): from 3 s (88 irreducible k-points) to 5 s (553 irreducible k-points) on 4 vCPUs (AMD EPYC), summing to 12 s.", "Together these used 30 vCPU-minutes."]}}